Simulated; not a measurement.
{"formula": "MnInCr4S8", "space_group": "F-43m", "property": "surface energy and work function", "of": {"face": "(1 1 1)", "terminations": ["half a plane of Cr, with Mn at 0.68 Å beneath it as cut", "half a plane of Cr, with In at 0.79 Å beneath it as cut"]}, "method": {"name": "r²SCAN on a slab", "program": "dft", "known_error": "In our r²SCAN tests on four faces of Fe and Ni, work functions were 0.25 to 1.0 eV too low, and Fe's mean surface energy matched measurement; other magnets' are untested."}, "notes": ["The slab was started in the crystal's magnetic order, and no other was tried at the face.", "The surface stress is rough: in our test on one face of a metal, it went from 0.8 to 1.9 N/m with the mesh and the thickness.", "The moments are sizes, for each element's outermost atoms, however deep those lie. Each is within a sphere whose radius is about 0.4 of its atom's shortest bond, so a change in that bond at the face changes the value by that alone.", "The cut leaves half of one plane on each side, and a face that ends in a whole plane can have very different values.", "The cut breaks 6.6 Cr–S (2.41 to 2.45 Å), 2.2 In–S (2.47 Å) and 2.2 Mn–S (2.40 Å) bonds per nm², for the two new faces together.", "The slab's two sides differ, so its energy and stress are their means, and any pair of numbers is in the order of the terminations.", "The slab is bare and stoichiometric. A learned potential (PET-OMat) chose its cut and starting positions, from which r²SCAN relaxed it, with its middle held. A reconstruction may have been missed, and no other thickness was tried.", "The remaining notes are on the crystal's structure and ground state.", "Without a U, r²SCAN can turn an insulating sulfide or selenide with moments into a metal, as r²SCAN did GaV₄S₈ in our tests, though most such metals had no gap in HSE06 either.", "r²SCAN can give a metal moments that are too large, or that the real one lacks, and can choose the wrong order."], "caution": "Some of these results are doubtful; see the notes after them.", "values": {"mean_surface_energy_J_per_m2": 0.77, "work_function_eV": [4.44, 4.7], "mean_tensile_surface_stress_averaged_over_directions_N_per_m": 0.2, "outer_atoms_move_out_from_slab_middle_A": [{"Cr": -0.33}, {"Cr": -0.5}], "moment_within_spheres_of_topmost_atoms_μB": [{"Cr": 3.28, "Mn": 3.92}, {"Cr": 3.17, "Mn": 4.1}], "their_moment_within_spheres_in_the_crystal_μB": [{"Cr": 2.86, "Mn": 4.08}, {"Cr": 2.86, "Mn": 4.08}]}, "structure": {"cell": {"a": 10.21}, "sites": [["Mn", "4a", 0, 0, 0], ["In", "4c", 0.25, 0.25, 0.25], ["Cr", "16e", 0.6283, 0.6283, 0.6283], ["S", "16e", 0.3897, 0.3897, 0.3897], ["S", "16e", 0.8645, 0.8645, 0.8645]], "relaxed_in": "r²SCAN", "starting_structure": "a guess, made by putting other elements into another crystal's structure, and relaxing or resizing it with learned potentials", "slab": {"atoms": 56, "thickness_A": 11.8, "surface_cell": {"a": 7.22, "b": 12.5, "gamma": 90.0}}}, "ground_state": {"method": "r²SCAN", "program": "dft", "energy_above_hull_meV_per_atom": 11, "magnetic_order": "ferrimagnetic"}, "notes_on_the_results": {"notes": ["Relaxing moves In atoms by up to 1.2 Å, so the values are of a face that has rearranged, and may no longer end as it was cut.", "Another cut of this face gives 0.81 J/m², as the mean of its two sides.", "The remaining notes are on the crystal's structure and ground state.", "The ground state's Fermi level lies about 0.8 eV above a gap of about 0.7 eV, with 1 electron between them for every 14 atoms."]}, "run_times": {"this_property": ["The learned potential PET-OMat, first guess at the structure, which DFT may not use (14 atoms): 10 s on 4 vCPUs (AMD EPYC).", "The learned potential PET-OMat, screening and relaxations of candidate slabs, 3 runs (at most 96 atoms): from 2.5 min (1 face) to 4.2 min (7 faces) on 16 vCPUs (AMD EPYC), summing to 9.3 min.", "r²SCAN relaxation in a fixed cell, 5 runs (spin-polarised, cell with vacuum): from 38 s (28 atoms, 25 k-points, 5 steps) to 4.5 min (42 atoms, 20 k-points, 6 steps) on 16 vCPUs (AMD EPYC), summing to 11 min.", "r²SCAN single point, 10 runs (spin-polarised): from 45 s (28 atoms, 64 k-points, cell with vacuum) to 4.9 min (28 atoms, 440 k-points) on 16 vCPUs, summing to 23 min.", "r²SCAN single point with band energies (56 atoms, 32 k-points, bands at 14 k-points, spin-polarised, cell with vacuum): 4.0 min on 16 vCPUs (AMD EPYC).", "Together these used 12 vCPU-hours.", "These runs were for 5 cuts of its faces together."]}}